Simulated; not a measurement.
{"formula": "Rh2Pt8Zn", "space_group": "C2/m", "property": "band gap", "method": {"name": "HSE06, without phonons or spin–orbit coupling", "program": "dft", "known_error": "In our tests HSE06 closed several narrow gaps, of up to 0.3 eV, and an optical one of 0.75 eV. A zero can also be false where the real crystal has a lower symmetry."}, "notes": ["The remaining notes are on the crystal's structure and ground state.", "The magnetic orders were compared without spin–orbit coupling, which is strong on Rh, and can change which is lowest."], "caution": "Some of these results are doubtful; see the notes after them.", "values": {"band_gap_eV": 0.0}, "structure": {"cell": {"a": 14.065, "b": 3.898, "c": 6.18, "beta": 105.4}, "sites": [["Rh", "4i", 0.2762, 0, 0.3676], ["Pt", "4i", 0.0926, 0, 0.4466], ["Pt", "4i", 0.1809, 0, 0.9148], ["Pt", "4i", 0.3637, 0, 0.8166], ["Pt", "4i", 0.4544, 0, 0.2714], ["Zn", "2a", 0, 0, 0]], "relaxed_in": "r²SCAN", "starting_structure": "a calculated one from the Alexandria database"}, "ground_state": {"method": "r²SCAN", "program": "dft", "energy_above_hull_meV_per_atom": 18, "band_gap_eV": 0.0, "band_gap_with_spin_orbit_eV": 0.0, "magnetic_order": "ferromagnetic", "kind_of_order_is_decided_in_this_method": false}, "notes_on_the_results": {"notes": ["Neither spin has a gap at the Fermi level in HSE06.", "The moments change markedly in HSE06: one on Rh is 1.41 μB, against 0.41 μB in r²SCAN.", "In a metal a hybrid usually overstates the moments of d electrons, so the larger moment needn't be the right one.", "The remaining notes are on the crystal's structure and ground state.", "The magnetic order is undecided, since the lowest states are too close to rank with confidence. DFT often gives a metal weak moments that the real one lacks, so this one's may not be real.", "Spin–orbit coupling takes the ground state's largest spin moment from 0.45 to 0.26 μB."]}, "run_times": {"this_property": ["HSE06 single point with band energies (11 atoms, 135 k-points, bands at 16 k-points, spin-polarised): 2.3 min on 16 vCPUs (AMD EPYC).", "HSE06 single point (11 atoms, 135 k-points, spin-polarised): 86 s on 16 vCPUs (AMD EPYC).", "Together these used 60 vCPU-minutes."]}}